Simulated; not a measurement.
{"formula": "CuMnZrS4", "space_group": "Imma", "property": "lattice thermal conductivity", "of": {"temperature_K": 600}, "method": {"name": "the phonons' Boltzmann equation with three-phonon, four-phonon and isotope scattering but none by electrons or spins, and wave-like tunnelling between branches, on forces from r²SCAN", "program": "The DFT code, phono3py 4.13 and FourPhonon 1.3, with our own scripts for the force constants", "known_error": "In our tests near 300 K, some in PBEsol, crystals that were too anharmonic for this method or had imaginary modes came out at 0.3 to 4 times the measured value."}, "notes": ["The crystal is taken as perfectly ordered, and any mixing of its elements on one kind of site, as in a solid solution, would usually lower the conductivity, and greatly if their masses differ widely.", "An element's sites are numbered in the order in which the structure lists them.", "The supercells' electrons are smeared by 0.2 eV, which weakens any anomaly that comes from the Fermi surface.", "Wavevectors q are in the reciprocal axes of the conventional cell.", "The remaining notes are on the crystal's structure and ground state.", "Without a U, r²SCAN can turn an insulating sulfide or selenide with moments into a metal, as r²SCAN did GaV₄S₈ in our tests, though most such metals had no gap in HSE06 either.", "r²SCAN can give a metal moments that are too large, or that the real one lacks, and can choose the wrong order."], "caution": "Some of these results are doubtful; see the notes after them.", "values": {"conductivity_W_per_m_K": null}, "structure": {"cell": {"a": 7.297, "b": 7.26, "c": 10.156}, "sites": [["Cu", "4e", 0, 0.25, 0.619], ["Mn", "4a", 0, 0, 0], ["Zr", "4c", 0.25, 0.25, 0.25], ["S", "8h", 0, 0.0023, 0.245], ["S", "8i", 0.2344, 0.25, 0.999]], "relaxed_in": "r²SCAN", "starting_structure": "a calculated one, made by putting other elements into a structure from the Materials Project or the Crystallography Open Database and relaxing it with the learned potential PET-OMat"}, "ground_state": {"method": "r²SCAN", "program": "dft", "energy_above_hull_meV_per_atom": 11, "magnetic_order": "ferromagnetic"}, "notes_on_the_results": {"notes": ["The conductivity isn't settled, since in displacements as large as thermal motion's at 600 K the cubic forces are 30.5% of the harmonic ones, and we trust force constants of the lattice at rest only up to 30%. The fitted force constants give no imaginary phonon.", "Its phonons' widths are on average 9.6% of their frequencies, where we trust this perturbation theory only up to 8%. The solution itself came to 1.55 W/(m K), as a mean over directions. That and the figures below may be far off, and count as no values. In our tests, crystals that were too anharmonic mostly came out at 0.4 to 0.9 times their measured conductivities, but CuI at 4 times. The force constants were fitted to the forces in 98 randomly displaced supercells, without the long-range forces of Born charges, which need a gap.", "By direction, the solution came to 1.80 W/(m K) along a, 1.57 along b and 1.27 along c.", "The forces are those of the ferromagnetic state that was calculated, at 0 K. Heat that the spins carry is left out, and so is their scattering of phonons. That scattering would lower the lattice's part, above all where the spins are disordered. In r²SCAN the crystal has no gap, or one of under 0.1 eV. Heat that electrons carry, which is most of a good metal's, is left out, and so is their scattering of phonons. In our test, InAs, InSb and black phosphorus, whose calculated gaps are under 0.1 eV, came within 13% of their measured conductivities. Cu, TiC and θ-TaN came within 15% of the lattice's part in published calculations that have that scattering, but W was 4 times as high. Al was about 2 to 3.5 times as high as published even without it. TiN, HfN, TaC and NbC, which were checked for their high values, were 4 to 9 times as high as published lattice parts.", "The heat capacity is 2.11 MJ/(m³ K). In displacements as large as classical thermal motion's, the cubic forces are 30% of the harmonic ones. The strongest bonds set that figure, which says little of a loosely held atom. Over all the modes, most of which carry little heat, the phonons' widths are on average 9.6% of their frequencies. Four-phonon collisions make 18% of the scattering of those that carry the heat.", "Half of the heat is carried by phonons below 42 cm⁻¹, and nine tenths below 121, in a spectrum that reaches 376. Half is carried by free paths of over 21 nm, in modes that hold 0.32% of the heat capacity. Half is carried by phonons that are faster than 2.8 km/s, and half by those that live longer than 7.1 ps. These medians follow whichever modes still carry the heat, so more scattering can raise them.", "By frequency, 49% of the heat is carried below 40 cm⁻¹, and from there, in steps of 20 cm⁻¹, the shares are 27, 6, 4, 3, 3, 2 and 1%, with 4% above 180. By branch, counted from the lowest at each wavevector, the first 6 carry 19, 37, 24, 1, 1 and 2%, and the other 36 together 15%.", "These are the 8 modes with the largest shares of the heat on this mesh of 490 wavevectors, each with its number of equivalent wavevectors, its frequency, speed and lifetime, and their joint share: branch 3 at q = (0, 1/7, 0), ×2, 36 cm⁻¹, 5.3 km/s, 18 ps, 4.8%; branch 3 at q = (1/7, 0, 0), ×2, 38 cm⁻¹, 5.7 km/s, 14 ps, 4.4%; branch 2 at q = (0, 0, 1/5), ×2, 20 cm⁻¹, 3.0 km/s, 48 ps, 4.1%; branch 2 at q = (0, 1/7, 0), ×2, 20 cm⁻¹, 3.0 km/s, 46 ps, 4.0%; branch 2 at q = (1/7, 1/7, 0), ×4, 29 cm⁻¹, 2.9 km/s, 28 ps, 4.0%; branch 3 at q = (1/7, 0, 1/5), ×4, 51 cm⁻¹, 5.3 km/s, 7.9 ps, 3.7%; branch 2 at q = (1/7, 1/7, 1/5), ×8, 35 cm⁻¹, 2.9 km/s, 14 ps, 3.6%; branch 3 at q = (0, 1/7, 1/5), ×4, 51 cm⁻¹, 5.3 km/s, 7.1 ps, 3.2%. The modes nearest Γ also stand for the longer waves that the mesh misses, so their shares, and those of the lowest frequencies, depend on the mesh. The four-phonon rates are sampled at random, so the lifetime and share of a mode that is scattered mostly that way can be far off.", "It would be 18% higher without four-phonon scattering, the same with one isotope of each element, and the same by relaxation times. Tunnelling between modes gives 22% of it, or 0.35 W/(m K), which is left out of the shares of the heat above. Our own correction for the longest sound waves, which phono3py's mesh samples poorly, gives 15% of the conductivity. In grains of 100 nm, whose walls scatter every phonon, it is 1.22 W/(m K), or 79% as much. That includes 0.35 W/(m K) of tunnelling, which was calculated again with the walls' scattering added to the modes' widths. Of the heat in those grains, tunnelling aside, half is carried below 51 cm⁻¹ and nine tenths below 137, and the lowest three branches carry 73%. With tunnelling, the conductivity within such a grain is 1.46 W/(m K) along a, 1.20 along b and 0.99 along c. Tunnelling isn't calculated again for the mean values without four-phonon scattering and with one isotope of each element, but is held at 0.35 W/(m K).", "By the fitted force constants, the lowest optical mode at Γ is 70 cm⁻¹, with 65% of its kinetic energy on Zr, 19% on S (16% on S2) and 16% on Mn; and the lowest mode of the waves that double the cell, at q = (0, 1/2, 1/2), is 42 cm⁻¹, moving the atoms mostly along a, with 61% of its kinetic energy on Zr and 27% on S (21% on S1). A mode can be low because its atoms are heavy, so these shares needn't show which atom is held most loosely.", "At 600 K its phonons are strongly damped. Heat then also shifts their frequencies, which is left out, and can change the value by a third or more.", "A separate calculation of its harmonic spectrum, by frozen waves, found no imaginary mode at its own wavevectors."]}, "run_times": {"this_property": ["Drawing of randomly displaced supercells: 2 s on 4 vCPUs (AMD EPYC).", "r²SCAN single point, 104 runs (spin-polarised): from 34 s (42 atoms, 24 k-points) to 3.2 min (70 atoms, 36 k-points) on 16 vCPUs, summing to 2.2 h.", "phono3py and FourPhonon, phonon Boltzmann transport with three-phonon scattering and randomly sampled four-phonon processes, after a fit of force constants to given forces (14 atoms, 490 three-phonon q-points): 3.3 min on 16 vCPUs (Intel Xeon).", "Together these used 36 vCPU-hours."]}}